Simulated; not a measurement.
{"material": "amorphous SiO₂/largely crystalline HfO₂ with an oxide layer of 75% Ac and 25% Lu", "family": "dipole layers between amorphous silica and largely crystalline hafnia", "design": {"dopant": "Ac", "codopant": "Lu", "share": 25}, "added_cations_1e14_per_cm2": {"Ac": 5.44, "Lu": 1.81}, "method": "Learned potentials made this structure. NEP89 quenched the two films, and PET-MAD relaxed them, and then, with every mass set to 25 u, melted the middle of the stack at 5000 K, held it at 3200 K for 4.5 ps, cooled it to 1400 K in 9 ps and then to 100 K, and relaxed it. r²SCAN at 500 eV (PAW, Γ point, dipole correction) then relaxed it for up to 12 steps, towards 0.12 eV/Å. Atoms tagged 0 stayed where the potentials put them, and those tagged 2 moved as one body. The undoped stacks' and crystalline oxides' values were calculated beforehand in the DFT code, with the same PAW files. A threshold shift is the vacuum step of a blank, which is the same stack with a layer of HfO₂, less this stack's.", "check_against_measurements": "This method missed its check: for six elements, differences between mean shifts were 0.32 V off, where 0.25 was allowed and predicting no change gives 0.44. That supports a large change's direction, and not its size. The other quantities are unchecked. No measured shift was compared for Ac. No measured shift was compared for Lu.", "limits": "There is no silicon channel, gate metal or fixed charge, and the layer was put at the interface by hand. The potentials have no explicit long-range electrostatics. PET-MAD's energies favour large dipoles more than r²SCAN's do, so it probably exaggerates differences between layers. The slab's free faces can set its gap. The melt's height is fixed by an assumed volume for each oxide, which the added thickness mostly repeats.", "note": "This is one small glass. Its step scatters from glass to glass by 0.6 to 1.2 V, depending on the layer, so only the mean of many is a prediction. A state's shares are as the DFT code divides it among the atoms, and another division would give other shares.", "zero_of_the_shifts": "The blank only adds HfO₂ to HfO₂, which should shift nothing, yet its vacuum step lies 0.26 ± 0.05 V from that of the stack with no layer, for an unknown cause. So the zero of these shifts is unsure by about that much, and those from the blank were mostly more negative than the measured ones.", "threshold_shift_of_all_cells_V": {"mean": -0.499, "standard_error": 0.071, "cells": 128, "mean_from_the_stack_with_no_layer": -0.234}, "r2SCAN": {"vacuum_step_hafnia_less_silica_eV": -0.24, "slab_gap_eV": 4.253, "highest_filled_state_shares": {"O": 0.95, "Si": 0.0, "Hf": 0.05, "Lu": 0.0, "Ac": 0.0}, "lowest_empty_state_shares": {"O": 0.66, "Si": 0.11, "Hf": 0.05, "Lu": 0.03, "Ac": 0.15}, "threshold_shift_V": -0.494, "largest_force_left_eV_per_angstrom": 0.105, "dopants": {"Ac": {"effective_coordination_number": 6.22, "oxygen_bond_angstrom": 2.549, "share_of_its_oxygens_on_Si": 0.45, "share_of_its_oxygens_on_Hf": 0.59}, "Lu": {"effective_coordination_number": 5.11, "oxygen_bond_angstrom": 2.165, "share_of_its_oxygens_on_Si": 0.6, "share_of_its_oxygens_on_Hf": 0.4}}, "Si_O_Si_bridges": 41, "oxygens_on_one_Si": 14, "O_O_bonds": 0}, "structure_from_the_learned_potentials": {"cell_angstrom": [10.5, 10.5, 30.0], "elements": "O O Si O O O O O O O Si O O O Si Si O O Si Si O O Si Si O O Si O Si Si O Si Si Si Si Si O Si Si O Si O Si O O O O O Si O O O O O O Si O O O O O O O Si O O Si O O O O O O Hf Hf Hf O O O Hf O O O O O Hf O O O Hf Hf Hf O O O Hf O O O O O Hf O O O O O O O Hf O O O O Hf O Hf O O Hf Hf O O O Hf O O O O O Hf O Hf Hf Hf Hf O Hf O O O Hf O Hf Lu O O O Ac O Ac O Lu Ac O O O O O Ac O Ac Ac O", "tags": "10100010110100101111011010000011100011111111101011110000100000100001011122112221211122111112122221211212212122121111121221112222222111121112222111111111111111111111", "positions_angstrom": [[8.382, 8.733, 10.25], [10.096, 2.97, 6.275], [1.721, 10.177, 11.51], [10.276, 7.886, 8.398], [8.275, 9.634, 7.754], [0.673, 5.413, 7.516], [0.13, 4.123, 11.115], [6.567, 9.819, 5.61], [1.097, 6.336, 9.978], [3.997, 8.34, 16.197], [7.968, 6.648, 6.624], [2.574, 2.336, 19.288], [10.433, 0.871, 7.819], [6.603, 4.826, 8.616], [0.674, 9.09, 14.022], [10.237, 1.318, 6.264], [1.651, 4.921, 15.357], [6.345, 2.702, 12.31], [7.998, 2.399, 12.448], [1.488, 5.071, 10.897], [8.426, 7.992, 5.768], [3.96, 2.562, 11.399], [5.018, 3.671, 12.092], [3.906, 7.888, 8.174], [1.833, 5.369, 12.437], [9.047, 0.356, 5.64], [1.273, 0.52, 8.65], [5.052, 3.951, 6.794], [8.095, 9.594, 6.142], [8.754, 8.41, 8.706], [6.527, 6.929, 10.467], [4.328, 8.606, 11.239], [3.192, 2.742, 9.934], [2.573, 0.771, 6.11], [4.541, 2.48, 7.245], [5.128, 10.182, 6.275], [3.363, 9.94, 11.547], [1.803, 1.35, 13.981], [7.212, 8.167, 11.262], [7.68, 7.852, 12.734], [6.706, 5.366, 10.141], [0.945, 9.071, 12.412], [3.096, 3.662, 20.087], [2.599, 4.246, 10.045], [1.489, 10.383, 14.741], [2.347, 10.496, 7.546], [5.89, 9.231, 11.344], [4.578, 6.407, 8.025], [9.274, 3.758, 10.264], [8.198, 4.924, 10.606], [4.096, 7.579, 12.405], [8.655, 2.406, 10.938], [7.896, 7.128, 8.193], [5.435, 1.147, 6.957], [3.135, 2.264, 6.449], [9.962, 4.317, 7.237], [7.852, 0.994, 13.227], [4.354, 2.448, 8.851], [2.32, 7.533, 7.935], [6.473, 6.124, 6.266], [8.878, 5.3, 6.514], [1.109, 0.936, 5.429], [4.035, 8.325, 9.7], [0.96, 6.769, 8.41], [9.624, 3.639, 8.684], [4.681, 8.892, 7.16], [5.628, 5.337, 7.417], [1.934, 1.824, 9.451], [3.78, 10.468, 5.351], [1.561, 1.059, 12.358], [3.358, 1.657, 14.267], [1.119, 10.07, 9.987], [5.809, 5.602, 22.639], [7.064, 2.1, 24.22], [9.101, 3.885, 18.939], [5.964, 1.944, 20.403], [8.532, 5.604, 22.825], [5.81, 2.1, 22.638], [5.772, 0.351, 24.595], [2.254, 9.064, 16.539], [5.77, 7.356, 24.594], [7.656, 2.557, 19.459], [2.087, 9.246, 18.632], [8.13, 0.353, 17.359], [0.517, 3.852, 24.587], [9.649, 7.352, 23.113], [6.788, 3.554, 16.12], [9.862, 7.257, 20.875], [7.163, 0.223, 20.406], [3.38, 0.347, 19.087], [0.271, 5.787, 16.591], [7.066, 9.098, 24.22], [9.794, 9.189, 19.072], [3.285, 2.103, 22.834], [5.813, 9.097, 22.637], [9.647, 3.852, 23.112], [0.518, 0.351, 24.587], [9.597, 4.001, 16.971], [8.534, 9.101, 22.826], [9.769, 5.835, 14.751], [1.941, 3.758, 21.231], [4.396, 7.355, 23.125], [9.219, 7.194, 16.979], [8.214, 7.35, 24.643], [2.959, 3.852, 24.646], [4.708, 7.493, 20.939], [5.771, 3.854, 24.595], [5.918, 0.806, 15.434], [8.212, 3.852, 24.639], [1.809, 9.101, 24.22], [9.945, 0.419, 21.001], [0.517, 7.352, 24.587], [1.554, 7.961, 14.76], [10.184, 2.011, 18.92], [8.903, 7.288, 18.962], [10.385, 5.639, 18.844], [0.836, 1.991, 20.615], [0.56, 5.596, 22.631], [9.948, 3.892, 20.834], [1.81, 5.6, 24.219], [7.066, 5.602, 24.22], [7.713, 5.433, 18.679], [4.646, 0.346, 20.934], [4.575, 3.576, 20.728], [9.648, 0.353, 23.114], [3.282, 9.104, 22.834], [2.958, 0.353, 24.649], [3.283, 5.604, 22.833], [0.557, 2.1, 22.632], [8.214, 0.351, 24.642], [4.398, 0.353, 23.126], [1.938, 0.271, 20.622], [6.735, 5.362, 16.894], [0.815, 9.045, 20.45], [5.864, 9.04, 20.546], [4.399, 3.854, 23.123], [5.064, 1.658, 18.639], [8.763, 0.531, 19.236], [1.907, 7.336, 20.509], [0.559, 9.097, 22.632], [8.53, 2.101, 22.826], [1.811, 2.102, 24.219], [2.957, 7.352, 24.648], [0.931, 5.603, 20.613], [0.306, 4.346, 13.673], [9.671, 9.167, 14.518], [5.479, 4.709, 10.963], [1.701, 7.129, 17.2], [5.364, 0.552, 13.195], [8.761, 3.434, 13.407], [8.576, 2.006, 15.575], [4.552, 4.25, 13.489], [8.483, 7.444, 14.635], [3.424, 6.288, 14.309], [4.85, 5.212, 17.237], [0.677, 2.37, 14.468], [4.797, 9.345, 18.83], [2.612, 4.963, 19.268], [7.125, 8.18, 19.148], [3.699, 6.975, 18.746], [3.155, 0.443, 17.045], [4.445, 2.565, 16.39], [6.208, 9.384, 16.882], [6.708, 7.052, 15.798]]}, "structure_after_r2SCAN": {"cell_angstrom": [10.5, 10.5, 30.0], "elements": "O O Si O O O O O O O Si O O O Si Si O O Si Si O O Si Si O O Si O Si Si O Si Si Si Si Si O Si Si O Si O Si O O O O O Si O O O O O O Si O O O O O O O Si O O Si O O O O O O Hf Hf Hf O O O Hf O O O O O Hf O O O Hf Hf Hf O O O Hf O O O O O Hf O O O O O O O Hf O O O O Hf O Hf O O Hf Hf O O O Hf O O O O O Hf O Hf Hf Hf Hf O Hf O O O Hf O Hf Lu O O O Ac O Ac O Lu Ac O O O O O Ac O Ac Ac O", "tags": "10100010110100101111011010000011100011111111101011110000100000100001011122112221211122111112122221211212212122121111121221112222222111121112222111111111111111111111", "positions_angstrom": [[8.339, 8.736, 10.234], [10.096, 2.97, 6.275], [1.65, 9.994, 11.448], [10.276, 7.886, 8.398], [8.275, 9.634, 7.754], [0.673, 5.413, 7.516], [0.127, 4.078, 11.058], [6.567, 9.819, 5.61], [1.093, 6.327, 9.975], [3.927, 7.969, 15.994], [7.968, 6.648, 6.624], [2.589, 1.948, 19.013], [10.433, 0.871, 7.819], [6.603, 4.826, 8.616], [0.597, 8.821, 13.872], [10.237, 1.318, 6.264], [1.659, 4.524, 15.204], [6.385, 2.599, 12.009], [7.998, 2.217, 12.252], [1.492, 5.023, 10.839], [8.426, 7.992, 5.768], [3.91, 2.54, 11.362], [5.063, 3.58, 12.018], [3.906, 7.888, 8.174], [1.892, 5.184, 12.371], [9.047, 0.356, 5.64], [1.273, 0.52, 8.65], [5.052, 3.951, 6.794], [8.095, 9.594, 6.142], [8.754, 8.41, 8.706], [6.524, 6.892, 10.392], [4.294, 8.444, 11.25], [3.167, 2.733, 9.905], [2.573, 0.771, 6.11], [4.541, 2.48, 7.245], [5.128, 10.182, 6.275], [3.288, 9.746, 11.585], [1.701, 1.088, 13.893], [7.197, 8.098, 11.241], [7.702, 7.664, 12.656], [6.685, 5.324, 10.151], [0.825, 8.864, 12.256], [3.106, 3.255, 19.843], [2.571, 4.232, 9.917], [1.443, 10.091, 14.586], [2.347, 10.496, 7.546], [5.842, 9.104, 11.386], [4.578, 6.407, 8.025], [9.256, 3.699, 10.248], [8.155, 4.828, 10.631], [4.074, 7.33, 12.318], [8.704, 2.27, 10.766], [7.896, 7.128, 8.193], [5.435, 1.147, 6.957], [3.135, 2.264, 6.449], [9.962, 4.317, 7.237], [7.804, 0.795, 12.962], [4.354, 2.448, 8.851], [2.32, 7.533, 7.935], [6.473, 6.124, 6.266], [8.878, 5.3, 6.514], [1.109, 0.936, 5.429], [4.054, 8.337, 9.677], [0.96, 6.769, 8.41], [9.624, 3.639, 8.684], [4.681, 8.892, 7.16], [5.628, 5.337, 7.417], [1.92, 1.803, 9.445], [3.78, 10.468, 5.351], [1.443, 0.881, 12.259], [3.234, 1.456, 14.146], [1.123, 9.986, 9.902], [5.844, 5.169, 22.361], [7.099, 1.667, 23.942], [9.096, 3.476, 18.669], [5.991, 1.514, 20.142], [8.567, 5.171, 22.548], [5.844, 1.667, 22.36], [5.807, -0.082, 24.317], [2.198, 8.731, 16.333], [5.805, 6.924, 24.317], [7.67, 2.138, 19.215], [2.073, 8.85, 18.416], [8.119, -0.072, 17.124], [0.552, 3.419, 24.309], [9.683, 6.919, 22.835], [6.781, 3.204, 15.941], [9.862, 6.828, 20.62], [7.175, -0.204, 20.146], [3.388, -0.054, 18.853], [0.267, 5.399, 16.384], [7.101, 8.666, 23.942], [9.796, 8.764, 18.811], [3.319, 1.67, 22.557], [5.847, 8.664, 22.359], [9.681, 3.419, 22.834], [0.553, -0.082, 24.31], [9.58, 3.619, 16.724], [8.569, 8.668, 22.549], [9.823, 5.541, 14.525], [1.963, 3.334, 20.995], [4.431, 6.922, 22.847], [9.169, 6.789, 16.754], [8.248, 6.917, 24.365], [2.993, 3.419, 24.369], [4.727, 7.08, 20.692], [5.805, 3.421, 24.318], [5.888, 0.518, 15.217], [8.246, 3.419, 24.361], [1.844, 8.668, 23.942], [9.964, 0.001, 20.73], [0.551, 6.919, 24.31], [1.481, 7.668, 14.56], [10.187, 1.592, 18.632], [8.879, 6.876, 18.731], [10.382, 5.224, 18.59], [0.837, 1.591, 20.327], [0.595, 5.163, 22.353], [9.972, 3.464, 20.563], [1.845, 5.167, 23.941], [7.1, 5.169, 23.942], [7.705, 5.018, 18.458], [4.658, -0.074, 20.688], [4.586, 3.148, 20.476], [9.682, -0.08, 22.836], [3.316, 8.672, 22.556], [2.992, -0.08, 24.372], [3.317, 5.171, 22.555], [0.592, 1.667, 22.355], [8.248, -0.082, 24.364], [4.433, -0.08, 22.848], [1.946, -0.121, 20.376], [6.73, 5.0, 16.663], [0.824, 8.643, 20.172], [5.874, 8.624, 20.276], [4.433, 3.421, 22.845], [5.082, 1.226, 18.403], [8.77, 0.114, 18.966], [1.902, 6.927, 20.267], [0.594, 8.664, 22.354], [8.565, 1.668, 22.548], [1.846, 1.668, 23.941], [2.991, 6.919, 24.37], [0.949, 5.189, 20.34], [0.333, 4.031, 13.511], [9.611, 8.924, 14.412], [5.416, 4.71, 10.94], [1.666, 6.76, 16.967], [5.286, 0.526, 12.989], [8.768, 3.212, 13.235], [8.566, 1.597, 15.348], [4.687, 3.992, 13.491], [8.504, 7.116, 14.532], [3.456, 6.015, 14.295], [4.828, 4.873, 16.955], [0.537, 2.048, 14.395], [4.782, 8.937, 18.598], [2.61, 4.556, 19.028], [7.112, 7.75, 18.903], [3.692, 6.607, 18.486], [3.136, 0.047, 16.828], [4.398, 2.297, 16.238], [6.132, 9.058, 16.61], [6.659, 6.677, 15.543]]}, "run_times": ["melt and quench of 2 cells with the learned potential PET-MAD, 64 runs (164 atoms): 3,224 to 7,169 s each on 4 vCPUs (AMD EPYC, Intel Xeon).", "r²SCAN relaxation, 128 runs (164 atoms): 343 to 2,541 s each on 16 vCPUs (AMD EPYC, Intel Xeon).", "HSE06 single point, 4 runs (164 atoms): 760 to 2,092 s each on 16 vCPUs (AMD EPYC, Intel Xeon)."]}